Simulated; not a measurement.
{"formula": "MoSi2", "space_group": "P6_222", "property": "Pockels effect", "method": {"name": "r²SCAN perturbation theory for χ⁽²⁾, the Raman tensors, the Born charges and the vibrations at Γ, in a clamped cell at 0 K and at low optical frequency", "program": "The DFT code, with our own scripts for combining those by Veithen, Gonze and Ghosez's formula", "known_error": "The error of these figures isn't known, since our tests against measurement counted no such run."}, "notes": ["The remaining notes are on the crystal's structure and ground state.", "A real form can lie above another if it is made at high pressure or temperature. DFT can also misrank two forms, as r²SCAN puts rutile above anatase, and hcp Co above bcc.", "In an intermetallic compound, boride, carbide or silicide of a transition metal, the gap in r²SCAN can be too wide as well as too narrow."], "caution": "Some of these results are doubtful; see the notes after them.", "values": {"largest_r_pm_per_V": null, "largest_n3r_pm_per_V": null, "largest_n3r_over_the_permittivity_along_the_field_pm_per_V": null}, "structure": {"cell": {"a": 4.584, "c": 6.577}, "sites": [["Mo", "3c", 0.5, 0, 0], ["Si", "6i", 0.1639, 0.3278, 0]], "relaxed_in": "r²SCAN", "starting_structure": "a calculated one from the Materials Project"}, "ground_state": {"method": "r²SCAN", "program": "dft", "energy_above_hull_meV_per_atom": 30, "magnetic_order": "none"}, "notes_on_the_results": {"notes": ["This run failed a check, so its figures are only in these notes, as calculated, and aren't given as values. In r²SCAN the gap is only 0.16 eV, which is too small for us to rely on a response of third order. In r²SCAN the least direct gap is only 0.69 eV, which is too small for us to rely on a response of third order.", "The electrons' response keeps r²SCAN's own gap, which is about 0.6 eV on its k-mesh, though a mesh can miss the band edges. The cell is clamped, as above its acoustic resonances, so the part that a piezoelectric strain adds is left out.", "r in pm/V, with its electrons' and its ions' parts in brackets, and x along a and z along c: r₄₁ = +0.59 (0.00, +0.59), and symmetry gives the rest.", "The largest coefficient for any polarisation of the light and direction of the field is 0.59 pm/V, for light polarised at θ = 45° from z, at any φ, and a field at θ = 90° and at the light's φ plus 90°. The clamped permittivity along that field is 54.8.", "Of that coefficient, taken as positive, the electrons give 0.00 pm/V and the ions +0.59. The ions' largest parts come from the vibrations at 237 cm⁻¹ (+0.57 pm/V, with its kinetic energy 80% on Si and 20% on Mo), 218 cm⁻¹ (+0.22 pm/V, with 70% on Mo and 30% on Si) and 359 cm⁻¹ (−0.15 pm/V, with 79% on Si and 21% on Mo).", "The electrons' refractive index n at low frequency is 5.145 for light polarised across c and 4.849 along it. A field E changes the refractive index n by −n³rE/2.", "The product n³r reaches 73.9 pm/V, for about the same light and field as r.", "The ratio of n³r to the clamped permittivity along the field reaches 1.35 pm/V, for about the same light and field as r.", "The k-points, the basis and the real-space grids leave an error of up to about 29% of the largest entry of χ⁽²⁾ or of the Raman tensors. That is the program's own bound, whose part from the k-points was 2 to 25 times the true error in our tests.", "The remaining notes are on the crystal's structure and ground state.", "The crystal lies 30 meV per atom above another structure of this formula, a measured one (COD 1010282) in space group I4/mmm."]}, "run_times": {"this_property": ["r²SCAN DFPT Raman tensors and χ⁽²⁾ with their ground state, 2 runs (9 atoms): 3.8 min (100 k-points, 600-point k-mesh for the field's response in a reduced basis) and 4.7 min (245 k-points, 384-point k-mesh for the field's response in a reduced basis) on 16 vCPUs.", "r²SCAN DFPT Γ-point phonons, permittivity and Born charges with their ground state (9 atoms, 384 k-points, 384-point k-mesh for the field's response in a reduced basis): 89 s on 16 vCPUs (AMD EPYC).", "Together these used 2.7 vCPU-hours."]}}